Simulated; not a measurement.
{"defect": "a vacancy of Ti", "place": "in the electrode's outer plane at interface 1", "stack": "amorphous HfO₂ between TiN(001) electrodes with 5.2 more O per nm²", "series": ["The electrode's outermost Ti site at interface 1, in a stack of amorphous HfO₂ between TiN(001) electrodes with 5.2 more O per nm², by what takes it", "A vacancy of Ti, in a stack of amorphous HfO₂ between TiN(001) electrodes with 5.2 more O per nm², by its depth"], "model": "The clean cell has 301 atoms and an area of 116 Å², with sides of 10.8 and 10.8 Å. It repeats the electrode and the oxide with no vacuum, so it's a shorted capacitor with two interfaces, whose outer planes of metal are 20.0 Å apart. The electrode is 5 atomic planes of rock-salt TiN(001). It has r²SCAN's lattice. The oxide has 6 O atoms beyond its formula for each interface. So thin a glass lies partly in layers along the electrodes. In r²SCAN this glass's bands lie about 0.3 eV higher in its middle than near its faces, which a charged defect feels, and which the given edges average out. The learned potential PET-MAD melted the oxide and cooled it over 19 ps to its bulk's density, with springs that kept the electrode whole and the layers from mixing. r²SCAN took the lowest of 3 such stacks, tried 14 local disturbances on it (none of the last round lowered it by over 0.06 eV), and relaxed its atoms and period. It is one model, and a real interface has many structures. A barrier comes from a straight line through the oxide's inner potentials, extended towards the metal, though in a glass they can bend. ", "method": "Plane-wave PAW DFT, with waves that fade out about a cutoff of 510 eV and end at 561, a shifted 2×2×1 k-mesh and 0.2 eV of Gaussian smearing, extrapolated to none. The meta-GGA r²SCAN relaxed all the atoms. The screened hybrid HSE06, the meta-GGA LAK and the GGA PBEsol are single points on its structures. Each functional's last run had a search for lower electronic states, and a free spin unless a note says otherwise. A hybrid gives the oxide the widest gap of these, and is the least suited to the metal. The learned potential PET-MAD relaxed 27 starts at this site. r²SCAN relaxed 3 of the resulting forms. Before r²SCAN's lowest form was chosen, another learned potential relaxed 64 distortions of the best so far, and r²SCAN relaxed 2 of the new forms that it gave. The lattice is the clean stack's. Every formation energy includes r²SCAN's step to a 4×4×1 mesh, which is −0.09 eV. The oxide's band edges are its bulk's in the same functional, lined up by the potential at its inner atoms. A glass's lie in the tails of its bands. The cell is neutral, so any charge on the defect comes from the electrodes, whose Fermi level sets it. Every value is for this cell's 8.6 × 10¹³ defects per cm², with no correction to a lone defect. Inside the oxide that density favours smaller charges, lowers a positive defect's levels and raises a negative one's. No value has vibrations or temperature.", "known_errors": "Against 10 measured barriers for electrons, in stacks with stoichiometric interfaces, HSE06 was 1.34 eV off on average (42% of their size), mostly too low. That failed our check, as it did no better between like cases than predicting no change. Against 8 measured barriers for electrons, in stacks with oxidised interfaces, HSE06 was 0.80 eV off on average (25% of their size), mostly too low. That failed our check, as it did no better between like cases than predicting no change. A defect's shift of the barrier had the measured sign in 9 of 9 cases in HSE06, as a median over sites, though 7 of those medians were under 0.1 eV. No formation energy or size of a shift was checked. Where this model's barriers differ from a real gate's, a defect inside the oxide can take another charge there, and its energy differs by about its charge times that. In r²SCAN, doubling the cell's area (at one k-point) lowered the formation energies of charged defects inside the oxide by 0.07 to 0.21 eV in HfO₂ (four cases, averaging 3.5% of their mean size) and by 0.4 to 0.5 eV in SiO₂ (three, 23%). It moved two in amorphous Al₂O₃ by −0.1 and +0.7 eV, the second of which had rebuilt the small cell's glass, and two at an interface by up to 0.06 eV. A harder search, from other random starts, agreed within 0.02 eV in 22 of 23 sampled cases, and lowered one O vacancy in a glass by 1.4 eV (23%). Both used only PET-MAD. Further starts from another learned potential lowered 5 of 50 cases by over 0.1 eV, by a median of 0.4 eV (19%) and up to 4.8, and the method says whether this case had those. No search annealed, so a lower form can still be missed, above all in a glass.", "notes": ["In r²SCAN Ti116 has left its site, in the electrode's outer plane at interface 1, for a place 1.8 Å away and 1.0 Å from the electrode's outer plane at interface 1. So the values are of the defect together with that rearrangement."], "conventions": "A formation energy exchanges atoms with hcp Ti. A solid element has its r²SCAN structure and no spin, and a hybrid's energy for a metal is a doubtful zero. Edges and peaks count from the Fermi level, and the near atoms' places from the defect, with z rising through the oxide from interface 1 to 2. The barrier runs from the Fermi level to the oxide's conduction edge. The bands' shift fades towards a far electrode because the two are shorted. The barrier's shift follows that of the bands back to the nearer interface, and a positive one raises the electrode's effective work function.", "the_site_in_the_clean_stack_in_r²SCAN": [{"atom": "Ti117", "bonds_angstrom": ["O 1.73", "N 2.14", "N 2.15", "N 2.17", "N 2.17", "N 2.42"], "bader_charge": 2.05}], "formation_energy_eV": {"HSE06": 4.29, "LAK": 3.65, "r²SCAN": 4.42, "PBEsol": 5.02}, "shift_of_that_barrier_eV": {"HSE06": -0.02, "LAK": -0.01, "r²SCAN": 0.0, "PBEsol": 0.01}, "agreement_of_the_functionals": {"formation_energy": "the same sign in all, with a spread of 1.37 eV, or 32% of its mean size", "shift_of_the_barrier": "within 0.02 eV of zero in all, with a spread of 0.03 eV"}, "relaxed_structure": {"r²SCAN": {"bonds_angstrom": {"O223": {"Ti116": 1.74, "Hf160": 2.12}, "N112": {"Ti94": 1.98, "Ti116": 2.0, "Ti123": 2.04, "Ti124": 2.07}, "N113": {"Ti95": 1.94, "Ti125": 2.02, "Ti124": 2.13}, "N107": {"Ti87": 1.99, "Ti118": 2.01, "Ti110": 2.07, "Ti109": 2.08}, "N106": {"Ti116": 1.96, "Ti126": 2.02, "Ti109": 2.04, "Ti86": 2.05}, "N83": {"Ti94": 2.07, "Ti87": 2.07, "Ti95": 2.08, "Ti86": 2.08, "Ti65": 2.11}}, "distances_across_the_vacancy_angstrom": {"O223–N107": {"now": 2.94, "clean": 2.81}, "N107–N83": {"now": 3.08, "clean": 2.93}, "N112–N83": {"now": 3.04, "clean": 2.94}, "O223–N113": {"now": 3.17, "clean": 2.95}, "N113–N83": {"now": 3.06, "clean": 2.95}, "N112–N106": {"now": 3.22, "clean": 2.97}}, "new_bonds_between_host_atoms_angstrom": {"Ti116–O223": 1.74}, "broken_bonds_angstrom": {"N82–Ti116": 3.67, "N111–Ti116": 3.81, "Ti116–N122": 3.72}, "largest_move_of_a_host_atom_angstrom": {"within 5 Å": 1.79, "beyond": 0.24}, "near_atoms_angstrom": {"Ti116": [1.2, -0.72, 0.78], "O223": [0.08, 0.28, 1.67], "N112": [0.4, -0.37], "N113": [-2.19, -0.43, -0.42], "N106": [2.19, 0.53, -0.35], "N107": [-0.44, 2.25, -0.44], "N83": [0.03, 0.0, -2.49], "Ti118": [-2.33, 1.6, -0.19], "Ti124": [-1.62, -2.45, -0.03], "Ti109": [1.61, 2.49, -0.18], "Ti95": [-2.0, -0.44, -2.35], "Ti94": [0.48, -2.01, -2.35], "O132": [-1.38, -2.25, 1.7], "Ti87": [-0.37, 2.03, -2.41], "Ti86": [2.08, 0.37, -2.39], "O282": [-2.37, 1.71, 1.7], "Hf160": [-0.4, 2.67], "Ti123": [1.04, -4.07, -0.2], "Ti125": [-4.13, -0.86, -0.07], "Ti126": [4.17, 0.78, -0.03], "Ti110": [-0.91, 4.25, -0.22], "Ti65": [0.03, -0.01, -4.6]}}}, "other_minima_without_the_electronic_search": {"r²SCAN": [{"eV_higher": 0.27}, {"eV_higher": 0.67}]}, "electrons": {"HSE06": {"bader_charges": {"O223": -1.19, "N112": -1.64, "N113": -1.59, "N107": -1.61, "N106": -1.65, "N83": -1.74}, "their_changes_from_the_clean_stack": {"O223": -0.04, "N112": 0.08, "N113": 0.12, "N107": 0.11, "N106": 0.08, "N83": 0.08}, "spin_on_the_near_atoms_muB": 0.0, "shift_of_the_oxide's_bands_eV_by_distance_from_that_interface": {"4 Å": 0.01, "7 Å": 0.01, "10 Å": 0.02, "13 Å": 0.03, "16 Å": 0.04}}, "LAK": {"bader_charges": {"O223": -1.18, "N112": -1.64, "N113": -1.59, "N107": -1.62, "N106": -1.64, "N83": -1.76}, "their_changes_from_the_clean_stack": {"O223": -0.04, "N112": 0.09, "N113": 0.13, "N107": 0.12, "N106": 0.09, "N83": 0.08}, "spin_on_the_near_atoms_muB": 0.0, "shift_of_the_oxide's_bands_eV_by_distance_from_that_interface": {"4 Å": 0.01, "7 Å": 0.01, "10 Å": 0.02, "13 Å": 0.03, "16 Å": 0.04}}, "r²SCAN": {"bader_charges": {"O223": -1.16, "N112": -1.59, "N113": -1.54, "N107": -1.56, "N106": -1.6, "N83": -1.7}, "their_changes_from_the_clean_stack": {"O223": -0.04, "N112": 0.08, "N113": 0.12, "N107": 0.12, "N106": 0.08, "N83": 0.08}, "spin_on_the_near_atoms_muB": 0.0, "shift_of_the_oxide's_bands_eV_by_distance_from_that_interface": {"4 Å": 0.01, "7 Å": 0.02, "10 Å": 0.02, "13 Å": 0.03, "16 Å": 0.04}}, "PBEsol": {"bader_charges": {"O223": -1.1, "N112": -1.51, "N113": -1.45, "N107": -1.48, "N106": -1.51, "N83": -1.6}, "their_changes_from_the_clean_stack": {"O223": -0.04, "N112": 0.07, "N113": 0.12, "N107": 0.11, "N106": 0.07, "N83": 0.08}, "spin_on_the_near_atoms_muB": 0.0, "shift_of_the_oxide's_bands_eV_by_distance_from_that_interface": {"4 Å": 0.02, "7 Å": 0.03, "10 Å": 0.03, "13 Å": 0.04, "16 Å": 0.04}}}, "run_times": ["search of the defect's forms with the learned potential PET-MAD (300 atoms): 499 s on 16 vCPUs (AMD EPYC).", "relaxation with r²SCAN, 6 runs (300 to 301 atoms): 154 to 877 s each on 16 vCPUs (AMD EPYC, Intel Xeon).", "single point with r²SCAN, 4 runs (300 to 301 atoms): 286 to 1,664 s each on 32 vCPUs (AMD EPYC, Intel Xeon).", "relaxations with a learned potential, and not DFT (300 atoms): 14 s on one shared H100.", "single point with HSE06, 2 runs (300 to 301 atoms): 254 to 255 s each on one H200.", "single point with LAK, 2 runs (300 to 301 atoms): 704 to 1,319 s each on 32 vCPUs (AMD EPYC, Intel Xeon).", "single point with PBEsol, 2 runs (300 to 301 atoms): 631 to 725 s each on 32 vCPUs (AMD EPYC)."]}